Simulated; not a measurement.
{"formula": "W2Ir5Pd", "space_group": "Amm2", "property": "optical response and colour of a metal", "method": {"name": "r²SCAN", "program": "dft", "known_error": "In our tests on 21 metals, its reflectance near 633 nm missed the measured one by 4 percentage points in the median, but by 19 to 28 in copper, TiN and AuAl₂, and in an earlier test by 38 in VN."}, "notes": ["The spectrum is that of independent particles, without local fields or spin–orbit coupling. The free electrons' damping isn't calculated, but taken as 0.1 eV. The transitions between bands are smeared by 0.1 eV, and their lifetimes, which would smooth peaks and dips, are left out.", "A reflectance is a flat surface's at normal incidence, and the colour is that of its mirror reflection in daylight. They and ε are means over polarisations. The film is free-standing and has that mean ε, and the sunlight is AM1.5G. The sphere is far smaller than the wavelength, and a value for a range is a mean over photon energy.", "The lowest plasmon is taken as the first energy at which ε₁ rises through zero with an ε₂ under 2, or under 5 if that zero is sharp."], "structure": {"cell": {"a": 4.403, "b": 5.528, "c": 9.535}, "sites": [["W", "2a", 0, 0, 0], ["W", "2b", 0.5, 0, 0.3291], ["Ir", "2a", 0, 0, 0.5005], ["Ir", "4d", 0, 0.2483, 0.2499], ["Ir", "4e", 0.5, 0.2467, 0.5793], ["Pd", "2b", 0.5, 0, 0.8328]], "relaxed_in": "r²SCAN", "starting_structure": "a calculated one from the Open Quantum Materials Database"}, "values": {"unscreened_plasma_energy_of_free_electrons_eV": 3.79, "least_unscreened_plasma_energy_over_polarisations_eV": 3.59, "polarisation_of_plasmon_and_onset": "along c", "lowest_plasmon_eV": null, "interband_onset_eV": null, "reflectance_percent": {"450 nm": 61, "550 nm": 60, "633 nm": 58, "650 nm": 58}, "permittivity_at_633_nm": {"ε1": 16, "ε2": 34}, "interband_ε2": {"0.5 eV": 110, "0.75 eV": 62, "1 eV": 39, "1.25 eV": 34, "1.5 eV": 33, "2 eV": 34, "3 eV": 34, "5 eV": 13}, "colour_CIELAB": {"L*": 81, "a*": 0, "b*": -1, "C*": 1}, "sunlight_absorbed_by_an_opaque_piece_percent": 39, "daylight_through_a_10_nm_film_percent": 11, "width_of_hyperbolic_range_eV": 0.0, "absorption_of_a_small_sphere_in_water_um2_per_um3": {"400 to 700 nm": 6.5, "700 to 1350 nm": 3.4}, "mean_interband_ε2_from_800_to_2500_nm": 50}, "ground_state": {"method": "r²SCAN", "program": "dft", "energy_above_hull_meV_per_atom": 72, "magnetic_order": "none"}, "notes_on_the_results": {"notes": ["The free electrons' plasma energy is 3.79 eV (3.6 along a, 3.7 along b and 4.1 along c). The plasmon is given for light polarised along c, where the crystal conducts best. That polarisation's ε₁ first rises through zero at 0.95 eV, but with an ε₂ of 47 that is too damped to count as a plasmon. That polarisation has no plasmon up to 24 eV.", "For light polarised along c, the ε₂ of the transitions between bands is already over 1 at 0.3 eV, the lowest energy that is looked at, so no onset is given.", "At 633 nm, depending on the polarisation, it reflects 59% along a, 57% along b and 56% along c, a contrast of 3 points.", "The absorption of a small sphere of it in water has no strong, clear peak between 0.5 and 5 eV, but rises to 35 μm² per μm³ by 5 eV. The sphere's plasmon needs ε₁ near −3.5 and a small ε₂.", "From 2.70 eV to 3.40 eV, ε₁ is negative for one polarisation and positive for another, and that is the widest of several such stretches. But to count as hyperbolic it has to be larger in size than ε₂ in both, and no such range is 0.05 eV wide. Within that stretch it comes nearest at 3.24 eV, where ε is −6.7 + 32i along a, 7.5 + 36i along b and −0.29 + 35i along c."]}, "run_times": {"this_property": ["r²SCAN single point with independent-particle optics (8 atoms, 504 k-points, 252-point k-mesh for the optics, 144 bands, k·p interpolation between the k-points): 2.1 min on 4 vCPUs (AMD EPYC)."]}}